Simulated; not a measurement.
{"formula": "In2Se3", "space_group": "P6_1", "property": "shifts of the vibrations at Γ with pressure", "method": {"name": "harmonic modes at Γ, from force constants by displacements in r²SCAN+rVV10, in cells with 2% less and more volume, with the shape and atoms relaxed", "program": "The DFT code, with our own scripts for the modes and their slopes", "known_error": "In our tests on 14 insulators without moments, half of 62 measured slopes, all under 10 cm⁻¹ per GPa, were met within 0.4, and nine in ten within 1.1."}, "notes": ["A Grüneisen parameter is −d ln ν/d ln V, and a slope is that times the frequency over the bulk modulus, both at zero pressure and 0 K.", "Under 50 cm⁻¹ neither a Grüneisen parameter nor a slope counts as a value, since a small error in the forces can change them much.", "In our tests, two codes' Grüneisen parameters differed by up to 0.15 for lines above 170 cm⁻¹, and mostly by up to 0.4 for those from 90 to 150, and none under 90 was compared. For a line near 90 cm⁻¹ that pressure softens fast, they were −5.9 and −4.4.", "Polar modes are taken at their transverse frequencies.", "The remaining notes are on the crystal's structure and ground state.", "The gap in r²SCAN+rVV10 is typically 20 to 30% too narrow, by our tests."], "structure": {"cell": {"a": 7.192, "c": 19.346}, "sites": [["In", "6a", 0.0096, 0.3109, 0], ["In", "6a", 0.0167, 0.6717, 0.1389], ["Se", "6a", 0.0305, 0.6643, 0.3514], ["Se", "6a", 0.0418, 0.6946, 0.0029], ["Se", "6a", 0.0748, 0.346, 0.1462]], "relaxed_in": "r²SCAN+rVV10", "starting_structure": "a measured one from the Crystallography Open Database"}, "values": {"highest_mode_slope_cm-1_per_GPa": 3.4, "highest_mode_gruneisen_parameter": 0.41, "least_gruneisen_parameter_of_modes_from_50_cm-1": -0.2, "modes": [{"frequency_cm-1": 23, "symmetry": "A", "allowed_in": "Raman and infrared", "gruneisen_parameter": null, "slope_cm-1_per_GPa": null, "kinetic_energy_and_motion": "Se 54%, In 46%"}, {"frequency_cm-1": 26, "symmetry": "E2", "allowed_in": "Raman", "gruneisen_parameter": null, "slope_cm-1_per_GPa": null, "kinetic_energy_and_motion": "In 53%, Se 47%"}, {"frequency_cm-1": 28, "symmetry": "A", "allowed_in": "Raman and infrared", "gruneisen_parameter": null, "slope_cm-1_per_GPa": null, "kinetic_energy_and_motion": "Se 52%, In 48%"}, {"frequency_cm-1": 35, "symmetry": "B", "allowed_in": "neither Raman nor infrared", "gruneisen_parameter": null, "slope_cm-1_per_GPa": null, "kinetic_energy_and_motion": "In 64%, Se 36%"}, {"frequency_cm-1": 36, "symmetry": "E1", "allowed_in": "Raman and infrared", "gruneisen_parameter": null, "slope_cm-1_per_GPa": null, "kinetic_energy_and_motion": "In 50%, Se 50%"}, {"frequency_cm-1": 44, "symmetry": "E2", "allowed_in": "Raman", "gruneisen_parameter": null, "slope_cm-1_per_GPa": null, "kinetic_energy_and_motion": "In 64%, Se 36%"}, {"frequency_cm-1": 47, "symmetry": "E1", "allowed_in": "Raman and infrared", "gruneisen_parameter": null, "slope_cm-1_per_GPa": null, "kinetic_energy_and_motion": "In 56%, Se 44%"}, {"frequency_cm-1": 52, "symmetry": "B", "allowed_in": "neither Raman nor infrared", "gruneisen_parameter": 0.0, "slope_cm-1_per_GPa": 0.0, "kinetic_energy_and_motion": "In 64%, Se 36%"}, {"frequency_cm-1": 54, "symmetry": "A", "allowed_in": "Raman and infrared", "gruneisen_parameter": -0.2, "slope_cm-1_per_GPa": -0.3, "kinetic_energy_and_motion": "In 71%, Se 29%"}, {"frequency_cm-1": 63, "symmetry": "B", "allowed_in": "neither Raman nor infrared", "gruneisen_parameter": 0.5, "slope_cm-1_per_GPa": 1.0, "kinetic_energy_and_motion": "In 73%, Se 27%"}, {"frequency_cm-1": 63, "symmetry": "E2", "allowed_in": "Raman", "gruneisen_parameter": 0.7, "slope_cm-1_per_GPa": 1.5, "kinetic_energy_and_motion": "In 62%, Se 38%"}, {"frequency_cm-1": 67, "symmetry": "A", "allowed_in": "Raman and infrared", "gruneisen_parameter": 0.3, "slope_cm-1_per_GPa": 0.7, "kinetic_energy_and_motion": "In 53%, Se 47%"}, {"frequency_cm-1": 67, "symmetry": "E1", "allowed_in": "Raman and infrared", "gruneisen_parameter": 0.2, "slope_cm-1_per_GPa": 0.6, "kinetic_energy_and_motion": "In 70%, Se 30%"}, {"frequency_cm-1": 69, "symmetry": "B", "allowed_in": "neither Raman nor infrared", "gruneisen_parameter": 0.0, "slope_cm-1_per_GPa": 0.0, "kinetic_energy_and_motion": "In 57%, Se 43%"}, {"frequency_cm-1": 73, "symmetry": "E2", "allowed_in": "Raman", "gruneisen_parameter": 0.3, "slope_cm-1_per_GPa": 0.9, "kinetic_energy_and_motion": "In 57%, Se 43%"}, {"frequency_cm-1": 75, "symmetry": "B", "allowed_in": "neither Raman nor infrared", "gruneisen_parameter": 0.3, "slope_cm-1_per_GPa": 0.8, "kinetic_energy_and_motion": "Se 62%, In 38%"}, {"frequency_cm-1": 78, "symmetry": "E1", "allowed_in": "Raman and infrared", "gruneisen_parameter": 0.4, "slope_cm-1_per_GPa": 1.2, "kinetic_energy_and_motion": "In 51%, Se 49%"}, {"frequency_cm-1": 81, "symmetry": "E2", "allowed_in": "Raman", "gruneisen_parameter": 0.2, "slope_cm-1_per_GPa": 0.7, "kinetic_energy_and_motion": "In 57%, Se 43%"}, {"frequency_cm-1": 84, "symmetry": "A", "allowed_in": "Raman and infrared", "gruneisen_parameter": 0.2, "slope_cm-1_per_GPa": 0.7, "kinetic_energy_and_motion": "Se 77%, In 23%"}, {"frequency_cm-1": 92, "symmetry": "E1", "allowed_in": "Raman and infrared", "gruneisen_parameter": 0.5, "slope_cm-1_per_GPa": 1.5, "kinetic_energy_and_motion": "Se 55%, In 45%"}, {"frequency_cm-1": 95, "symmetry": "E2", "allowed_in": "Raman", "gruneisen_parameter": 0.4, "slope_cm-1_per_GPa": 1.4, "kinetic_energy_and_motion": "In 51%, Se 49%"}, {"frequency_cm-1": 98, "symmetry": "A", "allowed_in": "Raman and infrared", "gruneisen_parameter": 0.6, "slope_cm-1_per_GPa": 2.1, "kinetic_energy_and_motion": "Se 72%, In 28%"}, {"frequency_cm-1": 99, "symmetry": "B", "allowed_in": "neither Raman nor infrared", "gruneisen_parameter": 0.4, "slope_cm-1_per_GPa": 1.6, "kinetic_energy_and_motion": "In 55%, Se 45%"}, {"frequency_cm-1": 107, "symmetry": "E1", "allowed_in": "Raman and infrared", "gruneisen_parameter": 0.3, "slope_cm-1_per_GPa": 1.3, "kinetic_energy_and_motion": "Se 77%, In 23%"}, {"frequency_cm-1": 108, "symmetry": "A", "allowed_in": "Raman and infrared", "gruneisen_parameter": 0.2, "slope_cm-1_per_GPa": 0.7, "kinetic_energy_and_motion": "In 63%, Se 37%"}, {"frequency_cm-1": 109, "symmetry": "B", "allowed_in": "neither Raman nor infrared", "gruneisen_parameter": 0.7, "slope_cm-1_per_GPa": 2.8, "kinetic_energy_and_motion": "Se 95%"}, {"frequency_cm-1": 117, "symmetry": "E2", "allowed_in": "Raman", "gruneisen_parameter": 0.6, "slope_cm-1_per_GPa": 2.6, "kinetic_energy_and_motion": "Se 77%, In 23%"}, {"frequency_cm-1": 129, "symmetry": "E2", "allowed_in": "Raman", "gruneisen_parameter": 0.6, "slope_cm-1_per_GPa": 2.6, "kinetic_energy_and_motion": "Se 85%; stretches In–Se"}, {"frequency_cm-1": 130, "symmetry": "E1", "allowed_in": "Raman and infrared", "gruneisen_parameter": 0.8, "slope_cm-1_per_GPa": 3.8, "kinetic_energy_and_motion": "Se 67%, In 33%; stretches In–Se"}, {"frequency_cm-1": 138, "symmetry": "B", "allowed_in": "neither Raman nor infrared", "gruneisen_parameter": 0.7, "slope_cm-1_per_GPa": 3.7, "kinetic_energy_and_motion": "Se 83%, In 17%; stretches In–Se"}, {"frequency_cm-1": 147, "symmetry": "A", "allowed_in": "Raman and infrared", "gruneisen_parameter": 1.2, "slope_cm-1_per_GPa": 6.7, "kinetic_energy_and_motion": "Se 95%"}, {"frequency_cm-1": 149, "symmetry": "E1", "allowed_in": "Raman and infrared", "gruneisen_parameter": 0.9, "slope_cm-1_per_GPa": 5.2, "kinetic_energy_and_motion": "Se 94%"}, {"frequency_cm-1": 151, "symmetry": "E2", "allowed_in": "Raman", "gruneisen_parameter": 1.0, "slope_cm-1_per_GPa": 5.6, "kinetic_energy_and_motion": "Se 96%"}, {"frequency_cm-1": 157, "symmetry": "B", "allowed_in": "neither Raman nor infrared", "gruneisen_parameter": 0.9, "slope_cm-1_per_GPa": 5.0, "kinetic_energy_and_motion": "Se 92%"}, {"frequency_cm-1": 177, "symmetry": "E2", "allowed_in": "Raman", "gruneisen_parameter": 0.58, "slope_cm-1_per_GPa": 3.8, "kinetic_energy_and_motion": "Se 80%, In 20%; stretches In–Se"}, {"frequency_cm-1": 178, "symmetry": "E1", "allowed_in": "Raman and infrared", "gruneisen_parameter": 0.59, "slope_cm-1_per_GPa": 3.8, "kinetic_energy_and_motion": "Se 87%; stretches In–Se"}, {"frequency_cm-1": 178, "symmetry": "A", "allowed_in": "Raman and infrared", "gruneisen_parameter": 0.5, "slope_cm-1_per_GPa": 3.3, "kinetic_energy_and_motion": "Se 82%, In 18%; stretches In–Se"}, {"frequency_cm-1": 181, "symmetry": "B", "allowed_in": "neither Raman nor infrared", "gruneisen_parameter": 0.53, "slope_cm-1_per_GPa": 3.5, "kinetic_energy_and_motion": "Se 75%, In 25%; stretches In–Se"}, {"frequency_cm-1": 186, "symmetry": "A", "allowed_in": "Raman and infrared", "gruneisen_parameter": 0.43, "slope_cm-1_per_GPa": 2.9, "kinetic_energy_and_motion": "Se 80%, In 20%; stretches In–Se"}, {"frequency_cm-1": 194, "symmetry": "B", "allowed_in": "neither Raman nor infrared", "gruneisen_parameter": 0.59, "slope_cm-1_per_GPa": 4.2, "kinetic_energy_and_motion": "Se 79%, In 21%; stretches In–Se"}, {"frequency_cm-1": 196, "symmetry": "E2", "allowed_in": "Raman", "gruneisen_parameter": 0.66, "slope_cm-1_per_GPa": 4.7, "kinetic_energy_and_motion": "Se 61%, In 39%; stretches In–Se"}, {"frequency_cm-1": 196, "symmetry": "E1", "allowed_in": "Raman and infrared", "gruneisen_parameter": 0.69, "slope_cm-1_per_GPa": 4.9, "kinetic_energy_and_motion": "Se 56%, In 44%; stretches In–Se"}, {"frequency_cm-1": 198, "symmetry": "B", "allowed_in": "neither Raman nor infrared", "gruneisen_parameter": 0.69, "slope_cm-1_per_GPa": 5.0, "kinetic_energy_and_motion": "In 51%, Se 49%; stretches In–Se"}, {"frequency_cm-1": 199, "symmetry": "A", "allowed_in": "Raman and infrared", "gruneisen_parameter": 0.65, "slope_cm-1_per_GPa": 4.7, "kinetic_energy_and_motion": "Se 52%, In 48%; stretches In–Se"}, {"frequency_cm-1": 200, "symmetry": "E2", "allowed_in": "Raman", "gruneisen_parameter": 0.5, "slope_cm-1_per_GPa": 3.7, "kinetic_energy_and_motion": "Se 67%, In 33%; stretches In–Se"}, {"frequency_cm-1": 202, "symmetry": "E1", "allowed_in": "Raman and infrared", "gruneisen_parameter": 0.47, "slope_cm-1_per_GPa": 3.4, "kinetic_energy_and_motion": "Se 62%, In 38%; stretches In–Se"}, {"frequency_cm-1": 206, "symmetry": "E2", "allowed_in": "Raman", "gruneisen_parameter": 0.7, "slope_cm-1_per_GPa": 5.2, "kinetic_energy_and_motion": "Se 57%, In 43%; stretches In–Se"}, {"frequency_cm-1": 206, "symmetry": "B", "allowed_in": "neither Raman nor infrared", "gruneisen_parameter": 0.67, "slope_cm-1_per_GPa": 5.0, "kinetic_energy_and_motion": "Se 59%, In 41%; stretches In–Se"}, {"frequency_cm-1": 207, "symmetry": "A", "allowed_in": "Raman and infrared", "gruneisen_parameter": 0.63, "slope_cm-1_per_GPa": 4.7, "kinetic_energy_and_motion": "In 50%, Se 50%; stretches In–Se"}, {"frequency_cm-1": 208, "symmetry": "E1", "allowed_in": "Raman and infrared", "gruneisen_parameter": 0.58, "slope_cm-1_per_GPa": 4.4, "kinetic_energy_and_motion": "Se 58%, In 42%; stretches In–Se"}, {"frequency_cm-1": 214, "symmetry": "A", "allowed_in": "Raman and infrared", "gruneisen_parameter": 0.54, "slope_cm-1_per_GPa": 4.2, "kinetic_energy_and_motion": "Se 63%, In 37%; stretches In–Se"}, {"frequency_cm-1": 215, "symmetry": "E1", "allowed_in": "Raman and infrared", "gruneisen_parameter": 0.63, "slope_cm-1_per_GPa": 4.9, "kinetic_energy_and_motion": "Se 64%, In 36%; stretches In–Se"}, {"frequency_cm-1": 216, "symmetry": "E2", "allowed_in": "Raman", "gruneisen_parameter": 0.68, "slope_cm-1_per_GPa": 5.3, "kinetic_energy_and_motion": "Se 61%, In 39%; stretches In–Se"}, {"frequency_cm-1": 217, "symmetry": "B", "allowed_in": "neither Raman nor infrared", "gruneisen_parameter": 0.69, "slope_cm-1_per_GPa": 5.5, "kinetic_energy_and_motion": "Se 55%, In 45%; stretches In–Se"}, {"frequency_cm-1": 226, "symmetry": "B", "allowed_in": "neither Raman nor infrared", "gruneisen_parameter": 0.47, "slope_cm-1_per_GPa": 3.8, "kinetic_energy_and_motion": "Se 64%, In 36%; stretches In–Se"}, {"frequency_cm-1": 227, "symmetry": "A", "allowed_in": "Raman and infrared", "gruneisen_parameter": 0.61, "slope_cm-1_per_GPa": 5.0, "kinetic_energy_and_motion": "Se 61%, In 39%; stretches In–Se"}, {"frequency_cm-1": 227, "symmetry": "E2", "allowed_in": "Raman", "gruneisen_parameter": 0.43, "slope_cm-1_per_GPa": 3.5, "kinetic_energy_and_motion": "Se 60%, In 40%; stretches In–Se"}, {"frequency_cm-1": 230, "symmetry": "E1", "allowed_in": "Raman and infrared", "gruneisen_parameter": 0.41, "slope_cm-1_per_GPa": 3.4, "kinetic_energy_and_motion": "Se 58%, In 42%; stretches In–Se"}], "bulk_modulus_GPa": 27, "percent_change_of_axes_for_1_percent_of_volume": {"a": 0.28, "c": 0.43}}, "measured": ["Measured: bulk modulus 28.2 GPa (powder, synchrotron X-ray diffraction to 3 GPa)."], "ground_state": {"method": "r²SCAN+rVV10", "program": "dft", "energy_above_hull_meV_per_atom": 0, "magnetic_order": "none"}, "notes_on_the_results": {"notes": ["A separate calculation of its harmonic spectrum, by frozen waves, found no imaginary mode at its own wavevectors."]}, "run_times": {"this_property": ["r²SCAN+rVV10 relaxation in a fixed cell, 7 runs (30 atoms, 54 k-points): from 29 s (1 step) to 98 s (5 steps) on 16 vCPUs (AMD EPYC), summing to 6.8 min.", "r²SCAN+rVV10 finite-difference Γ-point phonons with their ground state, 3 runs (30 atoms, 32 k-points): 8.3 to 9.9 min each on 16 vCPUs (AMD EPYC), summing to 28 min.", "Together these used 9.2 vCPU-hours."]}}